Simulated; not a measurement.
{"formula": "ScZr2TiO", "space_group": "P4/mmm", "property": "relaxed structure and formation energy", "method": {"name": "r²SCAN", "program": "dft", "known_error": "On compounds other than oxides and halides in our tests, it missed measured formation enthalpies by 0.06 eV per atom and volumes by 1.6% on average. Its competing phases and elements may have used any of our builds. Put on one zero, their energies agreed within 0.13 meV per atom in nine of ten, but about one magnetic run in fifty ended in another state."}, "notes": ["A learned potential took the relaxation's first steps, and DFT finished it. No distortion of lower symmetry was looked for, except any that an order of spins or orbitals brings, so the crystal may be unstable against one.", "The hull is built from a list of measured and predicted phases of these elements, in the same method. Most of those were relaxed by a learned potential and then loosely by DFT, which in a few left the potential's cell as it was.", "In our tests the cohesive energies of 22 transition metals missed by 0.4 eV per atom on average, and a compound carries its elements' errors in proportion.", "The states at the Fermi level are averaged over about 0.1 eV.", "Our list of phases has no other structure of this formula, so none was compared.", "r²SCAN can give a metal moments that are too large, or that the real one lacks, and can choose the wrong order."], "values": {"formation_energy_eV_per_atom": -1.203, "energy_above_hull_meV_per_atom": 92, "cohesive_energy_eV_per_atom": 5.79, "band_gap_eV": 0.0, "states_at_fermi_level_per_eV_per_atom": 0.6, "unenhanced_sommerfeld_coefficient_mJ_per_K2_per_mol_of_atoms": 1.41, "density_g_per_cm3": 5.44, "volume_Å3_per_atom": 17.77, "magnetic_order": "antiferromagnetic", "kind_of_order_is_decided_in_this_method": true, "net_moment_μB_per_formula_unit": 0.0, "dimensions_of_bonding": 3, "is_polar": false, "nearest_neighbours_Å": {"Sc–O": 2.16, "Zr–O": 2.27, "Zr–Ti": 3.13}, "neighbours": {"Sc": "2 O at 2.16 Å (180° apart), 8 Zr at 3.13 Å and 4 Ti at 3.21 Å", "Zr": "2 O at 2.27 Å (180° apart), 4 Sc at 3.13 Å, 4 Ti at 3.13 Å and 4 Zr at 3.21 Å", "Ti": "8 Zr at 3.13 Å and 4 Sc at 3.21 Å [cuboctahedron]", "O": "2 Sc at 2.16 Å and 4 Zr at 2.27 Å [OSc₂Zr₄ octahedron]"}, "lowest_mixture_of_other_formulas": [{"formula": "ScZr8", "space_group": "P6/mmm", "share_of_atoms": 0.45, "formation_energy_eV_per_atom": -0.02, "structure_is_by_analogy": true}, {"formula": "Sc2O3", "space_group": "Ia-3", "share_of_atoms": 0.333, "formation_energy_eV_per_atom": -3.857, "structure_is_from": "the Materials Project"}, {"formula": "Ti", "share_of_atoms": 0.2}, {"formula": "Sc", "share_of_atoms": 0.017}], "energy_above_that_mixture_meV_per_atom": 92}, "structure": {"cell": {"a": 4.538, "c": 4.315}, "sites": [["Sc", "1a", 0, 0, 0], ["Zr", "2e", 0, 0.5, 0.5], ["Ti", "1c", 0.5, 0.5, 0], ["O", "1b", 0, 0, 0.5]], "relaxed_in": "r²SCAN", "before_relaxation": {"source": "a calculated one from the Alexandria database", "space_group": "P4/mmm", "cell": {"a": 4.556, "c": 4.307}, "sites": [["Sc", "1a", 0, 0, 0], ["Zr", "2e", 0, 0.5, 0.5], ["Ti", "1c", 0.5, 0.5, 0], ["O", "1b", 0, 0, 0.5]]}}, "notes_on_the_results": {"notes": ["The formation energy is relative to hcp Sc (ferromagnetic in r²SCAN, unlike the real metal; the moments lower that metal by about 40 meV per Sc atom), ω-Zr (lower in r²SCAN than its usual form), ω-Ti (lower in r²SCAN than its usual form) and O₂ molecules."]}, "run_times": {"relaxation_and_ground_state": ["The learned potential PET-MAD, first guess at the structure, which DFT may not use (5 atoms): 16 s on 4 vCPUs (AMD EPYC).", "r²SCAN single point, 20 runs: from 6 s (5 atoms, 490 k-points, light settings) to 27 s (10 atoms, 252 k-points, spin-polarised, light settings) on 4 vCPUs (AMD EPYC), summing to 4.5 min.", "r²SCAN single point (10 atoms, 8×8×8 k-mesh, spin-polarised): 17 s on 16 vCPUs (AMD EPYC).", "r²SCAN relaxation (5 atoms, 384 k-points, spin-polarised, 5 steps): 18 s on 4 vCPUs (AMD EPYC).", "r²SCAN relaxation (10 atoms, 192 k-points, spin-polarised, 5 steps): 13 s on 16 vCPUs (AMD EPYC).", "r²SCAN single point with band energies (10 atoms, 8×8×8 k-mesh, bands at 114 k-points, spin-polarised): 19 s on 16 vCPUs (AMD EPYC).", "Together these used 33 vCPU-minutes."]}}